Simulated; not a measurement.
{"formula": "SrHfF6", "space_group": "P2_1/c", "property": "Seebeck coefficient against doping and temperature", "of": {"carriers": "electrons"}, "method": {"name": "Boltzmann equation at a constant relaxation time, on HSE06's bands with spin–orbit coupling, as our own script fitted them to its levels and r²SCAN's", "program": "The DFT code and BoltzTraP2 26.3.1", "known_error": "In our only tests with gaps over 1 eV in r²SCAN, on three oxides and TiCoSb, whose gaps reach 2.2 eV, it fell short of all 14 measured coefficients, typically by a third."}, "notes": ["BoltzTraP2 interpolated the bands from 224 k-points that symmetry leaves distinct, and misses further points near the edges by about 2 meV.", "Each mass is that of one parabolic band with as many electrons and the same conductivity or Seebeck coefficient. The Seebeck mass is null where no such band was found.", "The values without an axis are for grains of all orientations side by side. In so low a symmetry the axes are the conductivity's principal ones, which are found anew at each doping and temperature.", "While one sign of carrier conducts, the coefficient depends on how the relaxation time changes with energy, and not on its length. The second set of values has scattering in proportion to the density of states, which in doped crystals missed measurements by more, nearly always falling short, and sometimes had the wrong sign.", "The highest power factor is sought among the dopings of 10¹⁷ to 10²¹ per cm³ that give the coefficient the carriers' own sign, and leave the Fermi level within 0.5 eV of the gap.", "Doping only moves the Fermi level in the static crystal's bands, which is crude at 10²¹ per cm³. Phonon drag and polarons are left out, and whether the crystal can be so doped or so heated isn't calculated.", "The remaining notes are on the crystal's structure and ground state.", "A real form can lie above another if it is made at high pressure or temperature. DFT can also misrank two forms, as r²SCAN puts rutile above anatase, and hcp Co above bcc.", "The gap of a halide in r²SCAN is typically 25 to 35% too narrow, by our tests."], "caution": "Some of these results are doubtful; see the notes after them.", "structure": {"cell": {"a": 5.983, "b": 6.031, "c": 14.378, "beta": 99.05}, "sites": [["Sr", "4e", 0.1498, 0.0975, 0.1384], ["Hf", "4e", 0.3248, 0.1363, 0.4021], ["F", "4e", 0.1031, 0.6041, 0.911], ["F", "4e", 0.1079, 0.2115, 0.7935], ["F", "4e", 0.1347, 0.1383, 0.9619], ["F", "4e", 0.405, 0.4988, 0.7836], ["F", "4e", 0.4127, 0.1067, 0.5534], ["F", "4e", 0.4281, 0.644, 0.5916]], "relaxed_in": "r²SCAN", "starting_structure": "a measured one from the Crystallography Open Database"}, "values": {"net_doping_per_cm3": [1e+18, 1e+19, 1e+20, 1e+21], "seebeck_coefficient_microvolt_per_K": {"300 K": [-450, -258, -34, 10], "600 K": [-504, -304, -106, -9], "900 K": [-581, -384, -194, -55]}, "seebeck_coefficient_with_scattering_by_density_of_states_microvolt_per_K": {"300 K": [-427, -252, -14, 159], "600 K": [-492, -293, -84, 79], "900 K": [-559, -361, -166, 11]}, "seebeck_coefficient_by_axis_microvolt_per_K": {"best conducting": {"300 K": [-455, -262, -38, 6], "600 K": [-508, -309, -111, -15], "900 K": [-586, -388, -198, -59]}, "second": {"300 K": [-455, -261, -36, 6], "600 K": [-506, -307, -110, -17], "900 K": [-585, -388, -198, -61]}, "third": {"300 K": [-439, -249, -26, 31], "600 K": [-494, -295, -95, 14], "900 K": [-570, -372, -182, -37]}}, "conductivity_over_relaxation_time_1e18_per_ohm_m_s": {"300 K": [0.058, 0.61, 9.0, 9.6], "600 K": [0.062, 0.62, 5.4, 9.9], "900 K": [0.029, 0.29, 2.4, 8.1]}, "conductivity_over_relaxation_time_by_axis_1e18_per_ohm_m_s": {"best conducting": {"300 K": [0.061, 0.65, 10, 12], "600 K": [0.068, 0.68, 6.1, 12], "900 K": [0.033, 0.32, 2.7, 9.6]}, "second": {"300 K": [0.058, 0.62, 9.5, 11], "600 K": [0.064, 0.65, 5.6, 11], "900 K": [0.031, 0.3, 2.5, 8.9]}, "third": {"300 K": [0.055, 0.56, 7.4, 5.0], "600 K": [0.054, 0.54, 4.4, 6.5], "900 K": [0.024, 0.24, 1.9, 5.8]}}, "fermi_level_above_the_conduction_band_bottom_eV": {"300 K": [-0.06, 0.01, 0.17, 0.34], "600 K": [-0.18, -0.05, 0.11, 0.27], "900 K": [-0.36, -0.18, 0.0, 0.21]}, "conductivity_mass_in_electron_masses": {"300 K": [0.49, 0.46, 0.31, 2.9], "600 K": [0.45, 0.45, 0.53, 2.8], "900 K": [0.96, 0.98, 1.2, 3.5]}, "seebeck_mass_in_electron_masses": {"300 K": [0.71, 0.72, 0.25, null], "600 K": [0.54, 0.53, 0.42, 0.15], "900 K": [0.66, 0.66, 0.65, 0.62]}, "highest_power_factor_over_relaxation_time_1e10_W_per_m_K2_s": {"300 K": 5.5, "600 K": 8.2, "900 K": 9.0}, "doping_at_that_power_factor_per_cm3": {"300 K": 3e+19, "600 K": 4e+19, "900 K": 1e+20}, "seebeck_coefficient_at_that_power_factor_microvolt_per_K": {"300 K": -157, "600 K": -183, "900 K": -191}, "gap_of_these_bands_eV": 9.47}, "ground_state": {"method": "r²SCAN", "program": "dft", "energy_above_hull_meV_per_atom": 15, "magnetic_order": "none"}, "notes_on_the_results": {"notes": ["The bands are r²SCAN's, corrected by a fit to HSE06's own levels at 58 k-points. Near the edges the fit misses a point that is left out of it by about 17 meV, on average.", "The bands have a gap of 9.47 eV, against a gap of 8.12 eV in r²SCAN with spin–orbit coupling.", "Within 0.3 eV of their bottom, the conduction bands have minima at Γ (one valley). Near the conduction band's bottom the fit misses one of HSE06's own levels by 89 meV, so a valley there may be only the fit's, and the electrons' masses and coefficients may be well off.", "The remaining notes are on the crystal's structure and ground state.", "The crystal lies 15 meV per atom above another structure of this formula, one from OQMD in space group Cmme."]}, "run_times": {"this_property": ["r²SCAN+SOC single point with band energies, 9 runs (32 atoms, 24 k-points): from 36 s (bands at 5 k-points) to 2.2 min (bands at 49 k-points) on 16 vCPUs, summing to 12 min.", "Gaussian-process model of a hybrid's correction to the bands, 5 runs: 1 to 4 s each on 4 vCPUs (AMD EPYC), summing to 12 s.", "HSE06+SOC single point with band energies, 9 runs (32 atoms, 9 k-points, bands at 6 k-points, light settings): 2.5 to 4.6 min each on 32 vCPUs (Intel Xeon), summing to 31 min.", "BoltzTraP2, band interpolation and Boltzmann transport (32 atoms, 48 bands, 224 irreducible k-points): 21 s on 4 vCPUs (AMD EPYC).", "BoltzTraP2, band interpolation and search for valleys (32 atoms, 48 bands, 224 irreducible k-points): 9 s on 4 vCPUs (AMD EPYC).", "Together these used 20 vCPU-hours."]}}